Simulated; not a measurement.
{"formula": "TaSn2", "space_group": "Fddd", "property": "optical response and colour of a metal", "method": {"name": "r²SCAN", "program": "dft", "known_error": "In our tests on 21 metals, its reflectance near 633 nm missed the measured one by 4 percentage points in the median, but by 19 to 28 in copper, TiN and AuAl₂, and in an earlier test by 38 in VN."}, "notes": ["The spectrum is that of independent particles, without local fields or spin–orbit coupling. The free electrons' damping isn't calculated, but taken as 0.1 eV. The transitions between bands are smeared by 0.1 eV, and their lifetimes, which would smooth peaks and dips, are left out.", "A reflectance is a flat surface's at normal incidence, and the colour is that of its mirror reflection in daylight. They and ε are means over polarisations. The film is free-standing and has that mean ε, and the sunlight is AM1.5G. The sphere is far smaller than the wavelength, and a value for a range is a mean over photon energy. The dip is the lowest clear local minimum from 390 to 750 nm, and its place is only rough.", "The lowest plasmon is taken as the first energy at which ε₁ rises through zero with an ε₂ under 2, or under 5 if that zero is sharp. The strongest peak of energy loss can lie far higher. Over 8 eV ε₁ often grazes zero, so the plasmon can be many eV wide, and another zero could have counted. Its energy hasn't been tested against measurement.", "The remaining notes are on the crystal's structure and ground state.", "r²SCAN puts grey tin, the reference for Sn, about 0.1 eV per atom too far below white tin, the metal (against the real difference in Mehl et al., arXiv:2010.07168). So a metal's formation energy can be about 0.1 eV too high for each Sn atom, as our fit to measured intermetallics also finds, with a wide scatter. That changes its energy above the hull only where elemental Sn is a competing phase."], "values": {"unscreened_plasma_energy_of_free_electrons_eV": 3.64, "least_unscreened_plasma_energy_over_polarisations_eV": 3.25, "polarisation_of_plasmon_and_onset": "along b", "lowest_plasmon_eV": 16.7, "interband_onset_eV": null, "reflectance_percent": {"450 nm": 49, "550 nm": 51, "633 nm": 50, "650 nm": 50}, "permittivity_at_633_nm": {"ε1": 6.5, "ε2": 20}, "dip_in_reflectance": {"wavelength_nm": 440, "reflectance_percent": 48}, "interband_ε2": {"0.5 eV": 70, "0.75 eV": 45, "1 eV": 30, "1.25 eV": 23, "1.5 eV": 20, "2 eV": 20, "3 eV": 18, "5 eV": 15}, "colour_CIELAB": {"L*": 76, "a*": -1, "b*": 2, "C*": 2}, "sunlight_absorbed_by_an_opaque_piece_percent": 45, "daylight_through_a_10_nm_film_percent": 22, "width_of_hyperbolic_range_eV": 0.0, "absorption_of_a_small_sphere_in_water_um2_per_um3": {"400 to 700 nm": 12, "700 to 1350 nm": 5.8}, "mean_interband_ε2_from_800_to_2500_nm": 34}, "structure": {"origin_choice": 2, "cell": {"a": 5.68, "b": 9.809, "c": 19.26}, "sites": [["Ta", "16g", 0.125, 0.125, 0.2526], ["Sn", "16f", 0.125, 0.2928, 0.125], ["Sn", "16g", 0.125, 0.125, 0.5436]], "relaxed_in": "r²SCAN", "starting_structure": "a measured one from the Crystallography Open Database"}, "ground_state": {"method": "r²SCAN", "program": "dft", "energy_above_hull_meV_per_atom": 47, "magnetic_order": "none"}, "notes_on_the_results": {"notes": ["The free electrons' plasma energy is 3.64 eV (3.6 along a, 4.0 along b and 3.2 along c). The plasmon is given for light polarised along b, where the crystal conducts best. That polarisation's ε₁ first rises through zero at 1.10 eV, but with an ε₂ of 29 that is too damped to count as a plasmon. The lowest zero that is sharp, or has little loss, is the plasmon at 16.70 eV.", "For light polarised along b, the ε₂ of the transitions between bands is already over 1 at 0.3 eV, the lowest energy that is looked at, so no onset is given. A clear window, in which it stays under 1 just above the plasmon, is looked for only where the plasmon lies under 5 eV.", "At 633 nm, depending on the polarisation, it reflects 50% along a, 51% along b and 49% along c, a contrast of 2 points.", "The absorption of a small sphere of it in water has no strong, clear peak between 0.5 and 5 eV, but rises to 36 μm² per μm³ by 5 eV. The sphere's plasmon needs ε₁ near −3.5 and a small ε₂.", "From 3.86 eV to 4.45 eV, ε₁ is negative for one polarisation and positive for another, and that is the widest of several such stretches. But to count as hyperbolic it has to be larger in size than ε₂ in both, and no such range is 0.05 eV wide. Within that stretch it comes nearest at 4.24 eV, where ε is −0.18 + 15i along a, −2.7 + 19i along b and 1.4 + 15i along c."]}, "run_times": {"this_property": ["r²SCAN single point with independent-particle optics (12 atoms, 256 k-points, 96 empty bands): 36 min on 4 vCPUs (Intel Xeon)."]}}